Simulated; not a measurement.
{"formula": "Mg2(SeO3)F2", "space_group": "Pnma", "property": "doping limits", "method": {"name": "r²SCAN supercells of the charged native defects, at one k-point, corrected for their size, and set against HSE06's band edges", "program": "VASP 6.6.1, with our DFT code for the band edges and the permittivity, and pydefect 0.10.1 for the correction", "known_error": "Where two crystals' limits differed by 0.75 eV or more, the one with the lower value had reached the higher measured carrier density in 26 of 26 p-type pairs, mostly against three oxides, and 36 of 47 n-type ones, and in wide gaps the limits can be too hopeful by 0.7 eV or more."}, "notes": ["The limits are from vacancies of Mg, Se, O and F; the vacancy of a whole SeO₃ ion; interstitial Mg, Se, O and F; the antisites F on O, F on Mg, F on Se, O on Mg, O on Se, Mg on F, Mg on O, Se on F, Se on O, Se on Mg, O on F and Mg on Se. Net charges are in brackets, with any spin. With its electrons paired, each is taken at its usual charges, or, if it has none, at growing charges of both signs, up to one that is too great for it, and beyond 4 only as far as its ions' full charges lead. Unpaired electrons are tried where one of those states has a level for them. A listed state needn't be the defect's stable one anywhere in the gap, and at a high charge may include carriers that the host traps beside it. No molecular ion was calculated as an interstitial. The supercell has 128 atoms, and its images lie 12.4 Å apart. There, at one mean-value k-point, away from Γ, VASP relaxed 179 defect structures with PBEsol, and then, with r²SCAN, each defect's best at each charge that it held. A relaxation stops, often at its first step in the second functional, once it is predicted to gain under 4 meV more in the first or 8 meV in the second, and that gain is counted. One that runs out of steps may have up to 50 meV left. The size correction (after Kumagai and Oba) uses a static permittivity of 5.6 to 7.3 by axis.", "A limit is the Fermi level at which the first of these native defects costs nothing, and says nothing of whether a dopant dissolves or is shallow. The growth may be as rich in F as the element is at 0 K, and isn't limited by the hot gas.", "The remaining notes are on the crystal's structure and ground state.", "The gap in r²SCAN is typically 20 to 30% too narrow, by our tests."], "caution": "Some of these results are doubtful; see the notes after them.", "structure": {"cell": {"a": 7.156, "b": 10.107, "c": 5.193}, "sites": [["Mg", "8d", 0.0938, 0.0629, 0.2469], ["Se", "4c", 0.3193, 0.25, 0.8477], ["O", "4c", 0.163, 0.25, 0.1027], ["O", "8d", 0.0407, 0.621, 0.4273], ["F", "8d", 0.159, 0.5417, 0.9251]], "relaxed_in": "r²SCAN", "starting_structure": "a guess, made by putting other elements into another crystal's structure, and relaxing or resizing it with learned potentials"}, "values": {"host_band_gap_eV": 6.81, "p_type_limit_above_valence_band_eV": 1.03, "n_type_limit_below_conduction_band_eV": 2.15, "growth_for_these_limits": "the best for each doping", "are_only_lower_bounds": true}, "ground_state": {"method": "r²SCAN", "program": "our DFT code", "energy_above_hull_meV_per_atom": 0, "magnetic_order": "none"}, "notes_on_the_results": {"notes": ["Aligned by the mean electrostatic potential, HSE06's valence-band top lies 0.65 eV below r²SCAN's, and its conduction-band bottom 0.42 eV above r²SCAN's, whose gap is 5.74 eV with the supercell's settings. The chemical potentials are bounded by the crystal's competing phases, calculated in our DFT code with r²SCAN at 0 K, and by O₂ at 1000 K and 1 bar, with free energies from CODATA and the NIST-JANAF tables. Any lower form of its own formula is ignored.", "p-type limit: 1.03 eV, counted from the valence-band top into the gap. With the Fermi level there, F on O (+) and the F vacancy (+) cost nothing. This is in the growth that favours p-type doping most, with chemical potentials, counted from the elements at 0 K, of −5.03 eV for Mg, −0.83 eV for Se, −1.10 eV for O and −3.24 eV for F, in equilibrium with O₂ gas at 1000 K and 1 bar and solid MgF₂ from the Materials Project.", "In that growth, with the Fermi level at the valence-band top, the formation energies, in the order in which the donors would pin it, are −1.03 eV for F on O (+), −1.03 eV for the F vacancy (+), −1.76 eV for the O vacancy (2+), −1.65 eV for interstitial Mg (2+), −1.18 eV for the SeO₃ vacancy (2+), −1.64 eV for Mg on F (3+), −1.99 eV for Mg on O (4+), −0.42 eV for interstitial Se (4+), −0.25 eV for Se on F (4+, spin 1/2), −0.12 eV for Se on F (5+), −0.06 eV for Mg on O (3+, spin 1/2), 0.07 eV for the O vacancy (+, spin 1/2), 0.49 eV for interstitial Se (5+, spin 1/2), 0.91 eV for Se on O (5+, spin 1/2), 0.41 eV for Se on Mg (2+), 0.67 eV for Se on F (3+), 1.58 eV for Se on O (6+), 1.34 eV for Se on O (4+), 1.17 eV for Se on O (3+, spin 1/2), 2.97 eV for interstitial Se (6+), 1.24 eV for Se on O (2+), 1.33 eV for Mg on F (2+, spin 1/2), 1.42 eV for Mg on O (2+), 1.82 eV for Se on F (2+, spin 1/2), 1.84 eV for interstitial Mg (+, spin 1/2), 2.07 eV for Se on O (+, spin 1/2), 8.78 eV for O on Mg (4+), 2.41 eV for Se on Mg (+, spin 1/2), 6.03 eV for O on Mg (2+), 3.09 eV for the SeO₃ vacancy (+, spin 1/2), 3.14 eV for Se on F (+), 3.50 eV for interstitial F (+), 5.24 eV for Mg on O (+, spin 1/2), 5.76 eV for O on Mg (+, spin 1/2), 6.14 eV for Mg on F (+), 8.33 eV for F on Mg (+, spin 1) and 10.36 eV for F on Se (+, spin 1). Where a defect costs more at a greater charge, by these energies it never takes that charge with the Fermi level in the gap. For a lower form of interstitial F (+) there is only a rough estimate from PBEsol, by which it would pin the Fermi level later. F on O (+) has 2 Mg at 2.00 Å, where O had 1 Se at 1.73 Å and 2 Mg at 2.09 Å (of which 1 Se is now 2.64 Å away), and one Se atom has moved 0.8 Å away from the defect's site.", "n-type limit: 2.15 eV, counted from the conduction-band bottom into the gap. With the Fermi level there, O on F (−) and the Mg vacancy (2−) cost nothing. This is in the growth that favours n-type doping most, with chemical potentials, counted from the elements at 0 K, of −4.45 eV for Mg, 0.00 eV for Se, −1.57 eV for O and −3.53 eV for F, in equilibrium with elemental Se and solid MgF₂ from the Materials Project.", "In that growth, with the Fermi level at the conduction-band bottom, the formation energies, in the order in which the acceptors would pin it, are −2.15 eV for O on F (−), −4.30 eV for the Mg vacancy (2−), −1.63 eV for interstitial F (−), −4.82 eV for F on Mg (3−), −3.04 eV for interstitial O (2−), −2.56 eV for Mg on Se (2−), −5.41 eV for F on Se (5−), −4.24 eV for the Se vacancy (4−), −3.51 eV for F on Se (4−, spin 1/2), −2.05 eV for the Se vacancy (3−, spin 1/2), −2.48 eV for O on Se (4−), −0.85 eV for O on Mg (2−), −1.17 eV for Se on F (3−), −1.38 eV for O on Mg (4−), −0.66 eV for F on Mg (2−, spin 1/2), −0.96 eV for O on Mg (3−, spin 1/2), −0.67 eV for Se on O (3−, spin 1/2), −0.40 eV for Se on O (2−), −0.35 eV for O on Se (3−, spin 1/2), −0.31 eV for Se on O (4−), −0.29 eV for Mg on O (4−), −0.12 eV for Se on O (5−, spin 1/2), 0.00 eV for interstitial O (−, spin 1/2), 0.02 eV for Se on F (2−, spin 1/2), 0.43 eV for F on Se (3−), 0.99 eV for O on Se (2−), 1.02 eV for the F vacancy (2−, spin 1/2), 1.58 eV for Mg on O (3−, spin 1/2), 0.64 eV for the Mg vacancy (−, spin 1/2), 0.85 eV for Se on O (−, spin 1/2), 1.92 eV for Mg on F (2−, spin 1/2), 1.03 eV for Se on F (−), 4.40 eV for Mg on F (4−, spin 1/2), 2.40 eV for Mg on O (2−), 1.22 eV for Mg on Se (−, spin 1/2), 2.86 eV for F on Se (2−, spin 1/2), 4.86 eV for Mg on F (3−), 2.01 eV for the F vacancy (−), 3.05 eV for O on Mg (−, spin 1/2), 3.72 eV for O on Se (−, spin 1/2), 3.88 eV for F on Mg (−), 5.44 eV for Mg on O (−, spin 1/2), 6.06 eV for Mg on F (−) and 7.38 eV for F on Se (−). Where a defect costs more at a greater charge, by these energies it never takes that charge with the Fermi level in the gap. For a lower form of Mg on F (3−) and a lower form of Mg on O (2−) there is only a rough estimate from PBEsol, by which each would pin the Fermi level later. O on F (−) has 3 Mg at 1.90 to 1.92 Å, where F had 3 Mg at 2.02 Å.", "HSE06 often falls short in a gap this wide. DD-RSH-CAM, a hybrid whose exact exchange follows the crystal's screening in r²SCAN, puts the band edges 9.1 eV apart, by our DFT code and without spin–orbit coupling. In oxides that is often 0.5 eV or more too wide. With its edges in place of HSE06's, the same defects would give a p-type limit of 2.55 eV and an n-type limit of 2.95 eV. That can't be trusted across so large a difference, but the limits from HSE06 are probably too hopeful.", "The O vacancy (3+), the SeO₃ vacancy (3+), F on O (2+), F on Mg (3+), F on Mg (2+), O on Mg (3+), O on Se (2+), O on Se (+), Se on Mg (4+) and Se on Mg (3+) are left out, since each doesn't hold that charge here, and takes electrons from the valence band or from distant atoms. O on Se (6−) and O on Se (5−) are left out, since each doesn't hold that charge here, and gives electrons to the conduction band or to distant atoms. Interstitial Se (3+), F on Se (3+) and F on Se (2+) are left out, since each gave no energy, so a limit may in truth lie deeper in the gap. Whether a defect holds a charge was tested only in PBEsol or r²SCAN, so a state that is left out might be held with the Fermi level between r²SCAN's band edge and HSE06's. One of the runs for each of F on Se (+, spin 1), O on Mg (2+), O on Mg (4−), O on Se (4−), Mg on F (2−, spin 1/2) and Mg on O (4−) gave no usable energy, so a cheaper form may have been missed. A hole or an electron in a wide orbital that is made of a band's own states is taken to move with that band's edge from r²SCAN to HSE06. The formation energies above include that change, which is 1.31 eV for interstitial Se (6+), 0.65 eV for F on Mg (+, spin 1), 0.65 eV for F on Se (+, spin 1) and 1.31 eV for O on Mg (4+)."]}, "run_times": {"this_property": ["Our DFT code, r²SCAN single point (32 atoms, 36 k-points): 8 s on 4 vCPUs (AMD EPYC).", "Our DFT code, HSE06 single point with band energies (32 atoms, 18 k-points, bands at 4 k-points): 2.4 min on 16 vCPUs (Intel Xeon).", "Our DFT code, r²SCAN single point with band energies (32 atoms, 64 k-points, bands at 4 k-points): 14 s on 16 vCPUs (Intel Xeon).", "Our DFT code, r²SCAN DFPT Γ-point phonons, permittivity and Born charges with their ground state (32 atoms, 36 k-points, further k-points of its own for the field's response): 78 s on 16 vCPUs (AMD EPYC).", "pydefect, finite-size charge corrections, 254 runs: 1 to 5 s each on 4 vCPUs, summing to 13 min.", "Our DFT code, r²SCAN DFPT permittivity and Born charges with their ground state (32 atoms, 36 k-points, further k-points of its own for the field's response): 17 s on 16 vCPUs (Intel Xeon).", "Our DFT code, RPA@r²SCAN dielectric matrix at one q-point with its ground state (32 atoms, 2 k-points, 1,567 empty bands, 150 eV screening cutoff): 59 s on 16 vCPUs (Intel Xeon).", "Our DFT code, DD-RSH-CAM single point (32 atoms, 18 k-points): 1.8 min on 16 vCPUs (Intel Xeon).", "Our DFT code, DD-RSH-CAM's screened stand-in single point with band energies (32 atoms, 18 k-points, bands at 4 k-points): 4.0 min on 16 vCPUs (Intel Xeon).", "Its runs, timed or not, include those on the perfect crystal, and any on an element, but not those behind its hull of competing phases."]}}